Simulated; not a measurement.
{"formula": "Ag6W3O8(TeO3)4", "space_group": "C2/c", "property": "point defect", "of": {"defect": "Mn on Te's site", "site": ["Te", "8f", 0.08, 0.3584, 0.037]}, "method": {"name": "r²SCAN supercell at one k-point, searched from several starting structures in PBEsol, relaxed in VASP, given its energies by single points in our DFT code, corrected for its size, and set against HSE06's band edges", "program": "VASP 6.6.1 for the supercells' structures, with our DFT code for their energies, our DFT code for the band edges and the permittivity, and pydefect 0.10.1 for the correction", "known_error": "Twenty-nine levels of Ti to Cu, nearly all in tetrahedral semiconductors, were 0.2 eV from measured ones on average, but both in gaps of over 3.5 eV were 0.8 too high; formation energies were 0.5 eV off for Schottky and Frenkel pairs, nearly all in halides, and a like calculation of neutral oxygen vacancies was 0.8 eV off. All those tests but the oxygen vacancies' had VASP's energies for the supercells, and not our DFT code's. The cells weren't relaxed again in our DFT code, which would usually change the energies only slightly. A capture's relaxation and emission peak are more sensitive to that."}, "notes": ["Charges from +3 to −3 were calculated, in a supercell of 132 atoms whose images lie 11.7 Å apart. There, at one mean-value k-point, away from Γ, VASP relaxed 40 defect structures with PBEsol, and then, with r²SCAN, the best at each charge that the defect held. A relaxation stops, often at its first step in the second functional, once it is predicted to gain under 4 meV more in the first or 8 meV in the second, and that gain is counted. One that runs out of steps may have up to 50 meV left. The size correction (after Kumagai and Oba) uses a static permittivity of 17 to 28 by axis.", "The remaining notes are on the crystal's structure and ground state.", "r²SCAN puts Cu's and Ag's filled d levels too high, so such a compound's gap is typically 0.8 to 1.5 eV too narrow, and can close.", "With spin–orbit coupling a gap in r²SCAN is usually too narrow, so it needn't be nearer the real one than the gap without."], "caution": "Some of these results are doubtful; see the notes after them.", "structure": {"cell": {"a": 29.822, "b": 6.733, "c": 9.532, "beta": 91.77}, "sites": [["Ag", "8f", 0.0289, 0.1014, 0.4054], ["Ag", "8f", 0.1062, 0.15, 0.7025], ["Ag", "8f", 0.1846, 0.1819, 0.9814], ["W", "4e", 0, 0.5645, 0.25], ["W", "8f", 0.1648, 0.3074, 0.344], ["Te", "8f", 0.08, 0.3584, 0.037], ["Te", "8f", 0.2293, 0.3687, 0.6455], ["O", "8f", 0.0296, 0.3053, 0.1482], ["O", "8f", 0.0329, 0.2726, 0.6518], ["O", "8f", 0.0463, 0.4968, 0.8893], ["O", "8f", 0.0828, 0.1156, 0.9465], ["O", "8f", 0.1248, 0.1861, 0.2304], ["O", "8f", 0.1473, 0.4392, 0.8369], ["O", "8f", 0.1499, 0.2374, 0.5163], ["O", "8f", 0.2075, 0.367, 0.1743], ["O", "8f", 0.2091, 0.0567, 0.336], ["O", "8f", 0.2278, 0.4119, 0.4474]], "relaxed_in": "r²SCAN", "starting_structure": "a measured one from the Crystallography Open Database"}, "values": {"host_band_gap_eV": 3.89, "stable_charges": [3, 2, 1, 0, -1, -2], "transition_levels": [{"charges": "+3/+2", "above_valence_band_eV": 0.33, "below_conduction_band_eV": 3.56}, {"charges": "+2/+1", "above_valence_band_eV": 0.71, "below_conduction_band_eV": 3.17}, {"charges": "+1/0", "above_valence_band_eV": 0.81, "below_conduction_band_eV": 3.08}, {"charges": "0/-1", "above_valence_band_eV": 1.8, "below_conduction_band_eV": 2.09}, {"charges": "-1/-2", "above_valence_band_eV": 2.92, "below_conduction_band_eV": 0.97}], "formation_energy_with_fermi_level_at_valence_band_top_eV": {"+3": 0.37, "+2": 0.7, "+1": 1.41, "0": 2.22, "-1": 4.02, "-2": 6.93, "-3": 10.97}, "formation_energy_with_fermi_level_in_mid_gap_eV": 2.07, "growth_for_these_energies": {"chemical_potentials_from_elements_at_0_K_eV": {"Mn": -4.66, "Te": -1.57}, "in_equilibrium_with": ["the phases into which the crystal would decompose, in its place", "solid WO₃ from the Materials Project", "solid Ag₁₃O₆Te (structure by analogy)", "solid AgTeO₃ from the Materials Project", "solid Ag₂WTe₄O₁₂ (structure by analogy)", "solid Ag₂MnTeO₆ from our own calculations"]}, "unpaired_electrons": {"+3": null, "+2": 1, "+1": 2, "0": 3, "-1": 4, "-2": 5}, "capture_of_a_carrier": {"charge_before": 0, "captures": "electron", "zero_phonon_line_eV": 2.09, "relaxation_energy_eV": 1.12, "mean_phonon_energy_meV": 61, "huang_rhys_factor": null, "classical_barrier_to_nonradiative_capture_eV": 0.21, "emission_peak_if_radiative_eV": 0.97, "emission_width_at_300_K_eV": 0.68}}, "ground_state": {"method": "r²SCAN", "program": "our DFT code", "energy_above_hull_meV_per_atom": 10, "magnetic_order": "none"}, "notes_on_the_results": {"notes": ["Aligned by the mean electrostatic potential, HSE06's valence-band top lies 0.78 eV below r²SCAN's, and its conduction-band bottom 0.37 eV above r²SCAN's, whose gap is 2.73 eV with the supercell's settings. These values leave out spin–orbit coupling, which narrows the ground state's gap by 0.11 eV. Unless it is said below, a deep level stays put while those edges move, so its depth changes by that edge's shift.", "The formation energies and levels are from single points in our DFT code with r²SCAN, at the same k-point, on the structures that VASP relaxed: the perfect cell's and the defect's at charges of +3, +2, +1, 0, −1, −2 and −3. The elements' energies are our DFT code's too, as the chemical potentials are. The structures, the spins, the orbitals that decide which states count and the relaxation that follows a capture are VASP's. So are r²SCAN's own gap and band edges above, and the energy by which the perfect crystal traps a carrier, which therefore compares only roughly with the energies here.", "At a charge of +3, it has 4 O at 1.60 to 1.72 Å, where Te had 3 O at 1.85 to 1.94 Å, and lies 0.7 Å off the site, and 2 O atoms have moved 0.9 Å towards the defect's site. At a charge of +2, with one unpaired electron and 67% of the atoms' spin on one Mn, it has 4 O at 1.66 to 1.80 Å, where Te had 3 O at 1.85 to 1.94 Å, and lies 0.7 Å off the site, and one O atom has moved 0.9 Å towards the defect's site. At a charge of +1, with two unpaired electrons and 88% of the atoms' spin on one Mn, it has 4 O at 1.65 to 1.84 Å, where Te had 3 O at 1.85 to 1.94 Å, and lies 0.6 Å off the site, and one O atom has moved 0.9 Å towards the defect's site. At a charge of 0, with three unpaired electrons and 94% of the atoms' spin on one Mn, it has 4 O at 1.70 to 1.99 Å, where Te had 3 O at 1.85 to 1.94 Å, and lies 0.4 Å off the site. At a charge of −1, with four unpaired electrons and 94% of the atoms' spin on one Mn, it has 4 O at 1.78 to 2.03 Å, where Te had 3 O at 1.85 to 1.94 Å, and lies 0.6 Å off the site.", "By these energies the crystal can't form from O₂ at 1000 K and 1 bar (−1.10 eV for O), so, of the growths that its competing phases allow, the one that needs the least of that gas is taken, whether or not it is the best. These energies put the crystal 10 meV per atom above its competing phases of other formulas, which is within the functional's error, so it is taken as level with them, which narrows the chemical potentials' range or fixes them.", "At a charge of 0 the defect can capture an electron from the conduction-band bottom, which frees 2.09 eV. The atoms then move, by 8.7 amu^½ Å in mass-weighted distance, and give 1.12 eV to phonons, so the emission peaks at 0.97 eV. Of that relaxation, 0.23 eV is the correction for the cell's size, mostly for the ions' polarisation beyond it. The motion and its forces are only those within the cell. By the forces that set off that motion, the phonons' mean energy is 61 meV, and so the Huang–Rhys factor is 18. That makes the band 0.61 eV wide at half its height in the cold, and 0.68 eV at 300 K. The two states' parabolas cross 0.21 eV up, which is the classical barrier to capture without light. Any error in HSE06's gap passes into these energies. Stiff modes rule the phonons' mean energy, and far softer ones the atoms' motion, so that Huang–Rhys factor can't be trusted. This isn't the light of a transition within Mn's own d or f shells, which wasn't calculated. The electron is taken from its band's edge, though by this method it first traps itself in this crystal, by 0.75 eV, which would lower the zero-phonon line by as much. In our tests in GaN, this method's emission peaks were 0.15 to 0.9 eV too low.", "At a charge of −3 at least one starting structure didn't settle, or rearranged the whole cell, and is left out. It didn't settle on every site, so a lower one may have been missed. Where Mn has a partly filled d or f shell, its levels are less sure, since r²SCAN misplaces such a shell. At a charge of +3 a state with two unpaired electrons lay lowest in PBEsol, but had some of its charge in a band. So the one that was kept, with no unpaired electrons, may be an excited state, and that charge more stable than it seems.", "With the Fermi level less than 0.42 eV below the conduction-band bottom its energy is below zero, so it would form until it had pushed the Fermi level back.", "The level (+3/+2) lies inside r²SCAN's own valence band, and would leave the gap if it moved with that edge to HSE06's. The level (+2/+1) lies inside r²SCAN's own valence band, and would leave the gap if it moved with that edge to HSE06's. By this method, the last hole at a charge of +3, +2 and +1 is bound hardly more deeply, if at all, than one that traps itself in the perfect crystal, which gains 0.73 eV with its self-interaction avoided. So it may belong or pass to the host, and those charges may not be stable. The charge +1 is stable by only 0.05 eV, which is within this method's error, so it may not be stable at all. Its structure at a charge of −2 isn't described here, and may differ by bonds that are broken or made. Only the nearest neighbours are listed, so longer bonds may be left out. In such a compound of W, HSE06's gap may be too wide as well as too narrow, and the levels' depths err with it. The edges' error also passes into the formation energies of charged states, and of those with a shallow or localised carrier.", "The remaining notes are on the crystal's structure and ground state.", "The ground state's band edges weren't searched for again with spin–orbit coupling, so its gap with that may be too wide."]}, "run_times": {"this_property": ["Our DFT code, r²SCAN single point (66 atoms, 15 k-points): 19 s on 16 vCPUs (AMD EPYC).", "Our DFT code, HSE06 single point with band energies (66 atoms, 6 k-points, bands at 5 k-points): 8.6 min on 32 vCPUs (AMD EPYC).", "Our DFT code, r²SCAN single point with band energies (66 atoms, 25 k-points, bands at 4 k-points): 22 s on 16 vCPUs (AMD EPYC).", "Our DFT code, r²SCAN DFPT Γ-point phonons, permittivity and Born charges with their ground state (66 atoms, 25 k-points, further k-points of its own for the field's response): 34 min on 16 vCPUs (AMD EPYC).", "pydefect, finite-size charge corrections, 43 runs: 2 to 4 s each on 4 vCPUs, summing to 2.0 min.", "Our DFT code, r²SCAN single point, 8 runs (132 atoms, 1 k-point): from 2.2 min (charged cell) to 9.6 min (spin-polarised, charged cell) on 4 vCPUs (Intel Xeon), summing to 54 min.", "Its runs, timed or not, include those on the perfect crystal, and any on an element, but not those behind its hull of competing phases."]}}